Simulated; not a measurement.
{"formula": "Fr2NaGdBr6", "space_group": "Fm-3m", "property": "relaxed structure and formation energy", "method": {"name": "r²SCAN+rVV10", "program": "dft", "known_error": "On compounds with a large volume per atom in our tests, it missed measured formation enthalpies by 0.06 eV per atom and volumes by 1.7% on average."}, "notes": ["DFT took every step of the relaxation. No distortion of lower symmetry was looked for, except any that an order of spins or orbitals brings, so the crystal may be unstable against one.", "The values with spin–orbit coupling rest on a further run, with no atom moved and the spins started along c. All the others leave it out.", "The hull is built from a list of measured and predicted phases of these elements, in the same method. Most of those were relaxed by a learned potential and then loosely by DFT, which in a few left the potential's cell as it was.", "Our list of phases has no other structure of this formula, so none was compared.", "Nearly all the compounds of Fr from which the hull is built are copies of like elements' compounds, so a missing competing phase is likelier than usual.", "Francium has no stable isotope, so this crystal is radioactive.", "The gap of a halide in r²SCAN+rVV10 is typically 25 to 35% too narrow, by our tests.", "With spin–orbit coupling a gap in r²SCAN+rVV10 is usually too narrow, so it needn't be nearer the real one than the gap without.", "r²SCAN+rVV10 can choose the wrong magnetic order, or give one to a crystal that really has none."], "caution": "Some of these results are doubtful; see the notes after them.", "values": {"formation_energy_eV_per_atom": -2.074, "energy_above_hull_meV_per_atom": 0, "band_gap_eV": 3.59, "gap_is_direct": true, "least_direct_gap_eV": 3.59, "density_g_per_cm3": 5.08, "volume_Å3_per_atom": 36.13, "magnetic_order": "ferromagnetic", "kind_of_order_is_decided_in_this_method": false, "net_moment_μB_per_formula_unit": 7.0, "formation_energy_with_spin_orbit_eV_per_atom": -2.07, "band_gap_with_spin_orbit_eV": 3.35, "dimensions_of_bonding": 3, "is_polar": false, "nearest_neighbours_Å": {"Gd–Br": 2.8, "Na–Br": 2.85, "Fr–Br": 4.0}, "neighbours": {"Fr": "12 Br at 4.00 Å [FrBr₁₂ cuboctahedron]", "Na": "6 Br at 2.85 Å [NaBr₆ octahedron]", "Gd": "6 Br at 2.80 Å [GdBr₆ octahedron]", "Br": "1 Gd at 2.80 Å, 1 Na at 2.85 Å and 4 Fr at 4.00 Å"}, "lowest_mixture_of_other_formulas": [{"formula": "Fr3Gd2Br9", "space_group": "R-3c", "share_of_atoms": 0.467, "formation_energy_eV_per_atom": -2.129, "structure_is_by_analogy": true}, {"formula": "Fr3GdBr6", "space_group": "C2/c", "share_of_atoms": 0.333, "formation_energy_eV_per_atom": -2.097, "structure_is_by_analogy": true}, {"formula": "NaBr", "space_group": "Fm-3m", "share_of_atoms": 0.2, "formation_energy_eV_per_atom": -1.8, "structure_is_from": "the Materials Project"}], "energy_above_that_mixture_meV_per_atom": -21}, "structure": {"cell": {"a": 11.306}, "sites": [["Fr", "8c", 0.25, 0.25, 0.25], ["Na", "4a", 0, 0, 0], ["Gd", "4b", 0.5, 0.5, 0.5], ["Br", "24e", 0.2525, 0, 0]], "relaxed_in": "r²SCAN+rVV10", "before_relaxation": {"source": "a guess, made by putting other elements into another crystal's structure, with its cell estimated from like compounds, by learned potentials and a fit to DFT's volumes", "space_group": "Fm-3m", "cell": {"a": 11.498}, "sites": [["Fr", "8c", 0.25, 0.25, 0.25], ["Na", "4a", 0, 0, 0], ["Gd", "4b", 0.5, 0.5, 0.5], ["Br", "24e", 0.2533, 0, 0]]}}, "notes_on_the_results": {"notes": ["Another state ties with parallel spins, which are shown by convention.", "Through its 6 Br, Na shares corners with 6 Gd. Through its 6 Br, Gd shares corners with 6 Na. That count leaves out Fr.", "The formation energy is relative to bcc Fr (a calculated form, as the solid has never been made), bcc Na, ferromagnetic hcp Gd and solid Br₂.", "The relaxed crystal is itself among the listed phases, one built by analogy with a form of Cs₂NaYBr₆.", "The magnetic order is undecided, since the lowest states are too close to rank with confidence. The spins lie 8.0 Å or more apart and hardly couple, so they would be paramagnetic at all but the lowest temperatures.", "The band gap is direct, at Γ. Both edges of the gap belong to the minority spin."]}, "run_times": {"relaxation_and_ground_state": ["r²SCAN+rVV10 single point, 5 runs (spin-polarised): from 36 s (10 atoms, 3×3×3 k-mesh) to 2.4 min (20 atoms, 16 k-points, light settings) on 4 vCPUs, summing to 7.1 min.", "r²SCAN+rVV10 relaxation (10 atoms, 3×3×3 k-mesh, spin-polarised, 5 steps): 95 s on 4 vCPUs (AMD EPYC).", "r²SCAN+rVV10 relaxation, 3 runs (spin-polarised, 2 steps): from 32 s (10 atoms, 128 k-points) to 86 s (20 atoms, 64 k-points) on 16 vCPUs, summing to 2.5 min.", "r²SCAN+rVV10 single point with band energies (10 atoms, 128 k-points, bands at 20 k-points, spin-polarised): 29 s on 16 vCPUs (AMD EPYC).", "r²SCAN+rVV10 single point with band energies, 2 runs (10 atoms, spin-polarised): 89 s (16 k-points, bands at 6 k-points) and 1.9 min (128 k-points, bands at 2 k-points) on 4 vCPUs (Intel Xeon).", "r²SCAN+rVV10+SOC single point with band energies, 2 runs (10 atoms, 16 k-points): 59 s (bands at 6 k-points) and 2.0 min (with a search for the band edges over many further k-points) on 16 vCPUs (AMD EPYC).", "Together these used 2.4 vCPU-hours."]}}